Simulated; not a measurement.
{"formula": "Sr2MnO3Cl", "space_group": "P4/nmm", "property": "magnetic moments under pressure", "method": {"name": "r²SCAN+U (U = 1.7 eV on Mn), from cells of slightly less and more volume with the shape and atoms relaxed, at 0 K", "program": "dft", "known_error": "In our tests of r²SCAN on three strongly magnetic metals, the net moment's fall with pressure was within 12% of the measured one in two of them, but three times too small in YFe₂, and in 29 crystals whose d ln m/d ln V was 1 or more, another meta-GGA found no magnetic order in half, and typically differed by a factor of two in the rest."}, "notes": ["The remaining notes are on the crystal's structure and ground state.", "r²SCAN+U can choose the wrong magnetic order, or give one to a crystal that really has none."], "caution": "The crystal's structure or ground state is in some doubt; see the notes after the results.", "structure": {"origin_choice": 2, "cell": {"a": 3.874, "c": 14.71}, "sites": [["Sr", "2c", 0.25, 0.25, 0.0913], ["Sr", "2c", 0.25, 0.25, 0.3415], ["Mn", "2c", 0.25, 0.25, 0.79], ["O", "2c", 0.25, 0.25, 0.9256], ["O", "4f", 0.75, 0.25, 0.2297], ["Cl", "2c", 0.25, 0.25, 0.5767]], "relaxed_in": "r²SCAN+U (U = 1.7 eV on Mn)", "starting_structure": "a measured one from the Crystallography Open Database"}, "values": {"log_moment_slope_with_log_volume": 0.1, "hydrostatic_bulk_modulus_GPa": 59.6}, "ground_state": {"method": "r²SCAN+U", "program": "dft", "energy_above_hull_meV_per_atom": 3, "magnetic_order": "ferromagnetic", "kind_of_order_is_decided_in_this_method": false}, "notes_on_the_results": {"notes": ["With 2% less and more volume (steps of 0.02 in ln V), and the shape and atoms relaxed, in the same magnetic order, the pressure changes by +1.43 and −0.96 GPa, which is a bulk modulus of 59.6 GPa. Each 1% of volume changes a by 0.13% and c by 0.73%.", "The integral of the spin density's size, which is 0.61 μB per atom, changes by −0.21% when squeezed and by +0.19% when stretched, so d ln m/d ln V is 0.10. The net moment doesn't change.", "The remaining notes are on the crystal's structure and ground state.", "The magnetic order is undecided, since the lowest states are too close to rank with confidence.", "The Mn ions lie on a symmetry axis and, by a rough count from the net moment, may have their d level partly filled, and no run started from a Jahn–Teller distortion that alternates from ion to ion. So r²SCAN+U could have missed a gap that needs such a distortion, or an order of the orbitals or charges.", "The crystal comes out as a metal with its U, which suits insulators: a U favours moments, and an order of charges or orbitals that would open a gap can be missed."]}, "run_times": {"this_property": ["r²SCAN+U relaxation in a fixed cell, 7 runs (14 atoms, 392 k-points, spin-polarised): from 30 s (3 steps) to 63 s (5 steps) on 16 vCPUs (AMD EPYC), summing to 5.3 min."]}}